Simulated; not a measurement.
{"formula": "C15H16AlN3O", "space_group": "P-1", "property": "band gap", "method": {"name": "HSE06, without phonons or spin–orbit coupling, but for the values that name the coupling", "program": "dft", "known_error": ""}, "notes": ["HSE06's band edges were sought on its k-mesh, at points where the ground state's bands lie at or near their edges, and where its own levels pointed to a narrower gap. So a place that symmetry doesn't fix is usually taken from those bands, and is only rough.", "Coordinates of k are in the reciprocal axes of the conventional cell."], "values": {"band_gap_eV": 3.02, "gap_type": "indirect", "valence_top_at": "zone-boundary point k = (0, 0, 0.5)", "conduction_bottom_at": "Γ", "least_direct_gap_eV": 3.06, "least_direct_gap_at": "near k = (−0.02, 0.21, 0.12)", "band_gap_with_spin_orbit_eV": 3.02}, "structure": {"cell": {"a": 7.181, "b": 9.351, "c": 11.298, "alpha": 109.48, "beta": 97.3, "gamma": 108.31}, "sites": [["N", "2i", 0.1626, 0.2886, 0.3935], ["N", "2i", 0.2131, 0.4311, 0.4948], ["N", "2i", 0.3002, 0.5644, 0.4743], ["H", "2i", -0.0024, 0.226, 0.7923], ["H", "2i", 0.1113, 0.5016, 0.9596], ["H", "2i", 0.178, 0.9917, 0.8275], ["H", "2i", 0.1728, 0.8275, 0.9727], ["H", "2i", 0.1499, 0.1074, 0.1288], ["H", "2i", 0.292, 0.9519, 0.6983], ["H", "2i", 0.3095, 0.7032, 0.6886], ["H", "2i", 0.2937, 0.149, 0.7765], ["H", "2i", 0.3341, 0.9302, 0.3938], ["H", "2i", 0.2864, 0.2604, -0.0027], ["H", "2i", 0.3194, -0.0124, 0.261], ["H", "2i", 0.387, 0.885, 0.9119], ["H", "2i", 0.3937, 0.801, 0.0307], ["H", "2i", 0.4444, 0.1379, 0.4175], ["H", "2i", 0.4403, 0.5617, 0.0891], ["H", "2i", 0.4571, 0.7265, 0.317], ["Al", "2i", 0.0566, 0.0529, 0.3897], ["C", "2i", 0.0667, 0.3301, 0.7688], ["C", "2i", 0.0945, 0.3014, 0.6437], ["C", "2i", 0.1291, 0.4866, 0.863], ["C", "2i", 0.179, 0.4419, 0.6174], ["C", "2i", 0.1998, 0.0184, 0.7418], ["C", "2i", 0.2202, 0.6252, 0.8381], ["C", "2i", 0.2136, 0.2403, 0.1693], ["C", "2i", 0.2231, 0.3332, 0.2979], ["C", "2i", 0.2402, 0.6001, 0.7134], ["C", "2i", 0.298, 0.7938, 0.9437], ["C", "2i", 0.2908, 0.3271, 0.0973], ["C", "2i", 0.3092, 0.507, 0.3498], ["C", "2i", 0.3117, 0.024, 0.3627], ["C", "2i", 0.3788, 0.5008, 0.1501], ["C", "2i", 0.39, 0.5936, 0.276], ["O", "2i", 0.0464, 0.1468, 0.5593]], "relaxed_in": "r²SCAN+rVV10", "starting_structure": "a measured one from the Crystallography Open Database"}, "ground_state": {"method": "r²SCAN+rVV10", "program": "dft", "energy_above_hull_meV_per_atom": 255, "band_gap_eV": 2.25, "magnetic_order": "none"}, "notes_on_the_results": {"notes": ["Spin–orbit coupling doesn't change the gap in r²SCAN on this structure, and so is taken not to change HSE06's.", "The remaining notes are on the crystal's structure and ground state.", "Its volume ends 7% smaller than in the measured structure from which it began. The calculation leaves out thermal and zero-point expansion."]}, "run_times": {"this_property": ["HSE06 single point with band energies (72 atoms, 18 k-points, bands at 7 k-points): 37 s on 32 vCPUs (Intel Xeon).", "r²SCAN single point, 2 runs (72 atoms): 8 s (18 k-points) and 42 s (72 k-points) on 16 vCPUs (Intel Xeon).", "r²SCAN single point with band energies, 2 runs (72 atoms, 18 k-points): 17 s (bands at 37 k-points) and 31 s (bands at 85 k-points) on 16 vCPUs (Intel Xeon).", "r²SCAN+SOC single point with band energies (72 atoms, 18 k-points, with a search for the band edges over many further k-points): 30 s on 16 vCPUs (Intel Xeon).", "Together these used 54 vCPU-minutes.", "Of these, the runs added for a study of the band edges with spin–orbit coupling (methods run: r²SCAN, r²SCAN+SOC) used 34 vCPU-minutes.", "A calculation may also rest on runs that weren't added for it."]}}